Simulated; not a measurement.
{"formula": "MgPd3Al2", "space_group": "P4/mmm", "property": "optical response and colour of a metal", "method": {"name": "r²SCAN", "program": "dft", "known_error": "In our tests on 21 metals, its reflectance near 633 nm missed the measured one by 4 percentage points in the median, but by 19 to 28 in copper, TiN and AuAl₂, and in an earlier test by 38 in VN."}, "notes": ["The spectrum is that of independent particles, without local fields or spin–orbit coupling. The free electrons' damping isn't calculated, but taken as 0.1 eV. The transitions between bands are smeared by 0.1 eV, and their lifetimes, which would smooth peaks and dips, are left out.", "A reflectance is a flat surface's at normal incidence, and the colour is that of its mirror reflection in daylight. They and ε are means over polarisations. The film is free-standing and has that mean ε, and the sunlight is AM1.5G. The sphere is far smaller than the wavelength, and a value for a range is a mean over photon energy. The dip is the lowest clear local minimum from 390 to 750 nm, and its place is only rough.", "The lowest plasmon is taken as the first energy at which ε₁ rises through zero with an ε₂ under 2, or under 5 if that zero is sharp. The strongest peak of energy loss can lie far higher. Over 8 eV ε₁ often grazes zero, so the plasmon can be many eV wide, and another zero could have counted. Its energy hasn't been tested against measurement."], "structure": {"cell": {"a": 3.039, "c": 9.612}, "sites": [["Mg", "1a", 0, 0, 0], ["Pd", "1d", 0.5, 0.5, 0.5], ["Pd", "2h", 0.5, 0.5, 0.189], ["Al", "2g", 0, 0, 0.3375]], "relaxed_in": "r²SCAN", "starting_structure": "a calculated one from the Alexandria database"}, "values": {"unscreened_plasma_energy_of_free_electrons_eV": 7.19, "least_unscreened_plasma_energy_over_polarisations_eV": 6.24, "polarisation_of_plasmon_and_onset": "across c", "lowest_plasmon_eV": 16.72, "interband_onset_eV": null, "reflectance_percent": {"450 nm": 31, "550 nm": 61, "633 nm": 79, "650 nm": 82}, "permittivity_at_633_nm": {"ε1": -9.7, "ε2": 4.1}, "dip_in_reflectance": {"wavelength_nm": 420, "reflectance_percent": 29}, "interband_ε2": {"0.5 eV": 38, "0.75 eV": 28, "1 eV": 24, "1.25 eV": 9.1, "1.5 eV": 4.9, "2 eV": 3.5, "3 eV": 5.9, "5 eV": 5.1}, "plasmonic_quality_−ε1/ε2_at_633_nm": 2.3, "colour_CIELAB": {"L*": 83, "a*": 4, "b*": 33, "C*": 33}, "sunlight_absorbed_by_an_opaque_piece_percent": 25, "daylight_through_a_10_nm_film_percent": 59, "width_of_hyperbolic_range_eV": 0.0, "absorption_of_a_small_sphere_in_water_um2_per_um3": {"400 to 700 nm": 36, "700 to 1350 nm": 1.8}, "mean_interband_ε2_from_800_to_2500_nm": 19}, "ground_state": {"method": "r²SCAN", "program": "dft", "energy_above_hull_meV_per_atom": 3, "magnetic_order": "none"}, "notes_on_the_results": {"notes": ["The free electrons' plasma energy is 7.19 eV (7.6 across c and 6.2 along c). The plasmon is given for light polarised across c, where the crystal conducts best. That polarisation's ε₁ first rises through zero at 2.65 eV, but with an ε₂ of 4.3 that is too damped to count as a plasmon. With such a loss a zero counts only if its width is under a fifth of its energy, and this one's width is 0.82 eV. The lowest zero that is sharp, or has little loss, is the plasmon at 16.72 eV.", "Up to 8 eV, the mean ε₂ of the transitions between bands has a local peak of 9.6 at 3.8 eV. For light polarised across c, the ε₂ of the transitions between bands is already over 1 at 0.3 eV, the lowest energy that is looked at, so no onset is given. A clear window, in which it stays under 1 just above the plasmon, is looked for only where the plasmon lies under 5 eV.", "At 633 nm, depending on the polarisation, it reflects 78% across c and 82% along c, a contrast of 3 points by the unrounded values.", "Between 0.5 and 5 eV, a small sphere of it in water absorbs with its most prominent peak at 2.43 eV, where its cross-section for each volume is 58 μm² per μm³ and ε is −2.4 + 4.0i for the polarisation that absorbs most. By 5 eV that cross-section has risen further, to 74. The sphere's plasmon needs ε₁ near −3.5 and a small ε₂.", "From 2.65 eV to 2.94 eV, ε₁ is negative for one polarisation and positive for another, and that is the widest of several such stretches. But to count as hyperbolic it has to be larger in size than ε₂ in both, and no such range is 0.05 eV wide. Within that stretch it comes nearest at 2.80 eV, where ε is 1.2 + 5.0i across c and −1.1 + 6.1i along c."]}, "run_times": {"this_property": ["r²SCAN single point with independent-particle optics (6 atoms, 726 k-points, 363-point k-mesh for the optics, 80 bands, k·p interpolation between the k-points): 47 s on 4 vCPUs (AMD EPYC)."]}}